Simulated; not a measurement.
{"formula": "Ga2CrSbO8", "space_group": "Cmmm", "property": "lattice thermal conductivity", "of": {"temperature_K": 600}, "method": {"name": "the phonons' Boltzmann equation with three-phonon, four-phonon and isotope scattering but none by spins, and wave-like tunnelling between branches, on forces from r²SCAN+U", "program": "The DFT code, phono3py 4.13 and FourPhonon 1.3, with our own scripts for the force constants", "known_error": "In our test of r²SCAN near 300 K on 7 crystals with such strongly damped phonons, it was typically a factor of 1.4 from the measured value, and mostly too low. None of those was a metal or a magnet, or held hydrogen."}, "notes": ["The crystal is taken as perfectly ordered, and any mixing of its elements on one kind of site, as in a solid solution, would usually lower the conductivity, and greatly if their masses differ widely.", "The conductivity is a mean over directions, for the perfect lattice as it is at 0 K, whether or not that survives to this temperature.", "The force constants were fitted to the forces in 56 randomly displaced supercells, with Born charges found by perturbation theory with PBEsol+U, on the crystal as relaxed in that, with a U of 2.8 eV on Cr.", "The forces are those of the antiferromagnetic state that was calculated, at 0 K. Heat that the spins carry is left out, and so is their scattering of phonons. That scattering would lower the lattice's part, above all where the spins are disordered. In our test at 300 K, MnF₂, MnO and MnTe, and NiO and Fe₂O₃ with a U, came out at 0.7 to 1.4 times their measured conductivities, but Cr₂O₃ at 3.4 times.", "The strongest bonds set the cubic forces' share, which says little of a loosely held atom.", "The carriers' medians are weighted by the heat that each mode carries, and that of the free path needn't be the product of the other two. These medians follow whichever modes still carry the heat, so more scattering can raise them.", "Branches are counted from the lowest at each wavevector.", "The phonons' mesh has 686 wavevectors, and a listed mode's share of the heat is that of all its equivalent wavevectors together. The modes nearest Γ also stand for the longer waves that the mesh misses, so their shares, and those of the lowest frequencies, depend on the mesh.", "Tunnelling between branches is in the conductivity, and is left out of the shares of the heat and of the medians.", "An element's sites are numbered in the order in which the structure lists them.", "The heat capacity and the diffusivity too are the vibrations' alone.", "Wavevectors q are in the reciprocal axes of the conventional cell.", "The values leave out spin–orbit coupling.", "The remaining notes are on the crystal's structure and ground state.", "r²SCAN+U can choose the wrong magnetic order, or give one to a crystal that really has none."], "caution": "Some of these results are doubtful; see the notes after them.", "structure": {"cell": {"a": 6.294, "b": 6.465, "c": 5.997}, "sites": [["Ga", "4k", 0, 0, 0.2461], ["Cr", "2b", 0.5, 0, 0], ["Sb", "2c", 0.5, 0, 0.5], ["O", "4g", 0.2104, 0, 0], ["O", "4h", 0.1927, 0, 0.5], ["O", "8n", 0, 0.3068, 0.2389]], "relaxed_in": "r²SCAN+U (U = 1 eV on Cr)", "starting_structure": "a calculated one from the Alexandria database"}, "values": {"conductivity_W_per_m_K": 6.1, "conductivity_by_axis_W_per_m_K": {"a": 6.6, "b": 4.3, "c": 7.3}, "isotopically_pure_conductivity_W_per_m_K": 6.1, "conductivity_in_100_nm_grains_W_per_m_K": 4.9, "conductivity_by_axis_within_one_100_nm_grain_W_per_m_K": {"a": 5.5, "b": 3.5, "c": 5.8}, "frequency_below_which_heat_is_carried_in_100_nm_grains_cm-1": {"50%": 124, "90%": 288}, "percent_of_heat_by_the_lowest_three_branches_in_100_nm_grains": 58, "lattice_thermal_diffusivity_mm2_per_s": 1.6, "isochoric_heat_capacity_MJ_per_m3_K": 3.72, "heat_carriers": {"median_free_path_nm": 11, "median_speed_km_per_s": 3.9, "median_lifetime_ps": 2.2, "percent_of_heat_capacity_that_carries_half_the_heat": 1.2}, "frequency_below_which_heat_is_carried_cm-1": {"50%": 101, "90%": 264}, "percent_of_heat_by_frequency_cm-1": {"0 to 50": 17, "50 to 100": 32, "100 to 150": 18, "150 to 200": 13, "200 to 250": 7, "250 to 300": 4, "300 to 350": 1, "350 to 400": 2, "over 400": 4}, "percent_of_heat_by_branch": {"1": 25, "2": 21, "3": 20, "4": 3, "5": 6, "6": 3, "7 to 36": 21}, "modes_that_carry_the_most_heat": [{"branch": 2, "at": "q = (0, 1/7, 0)", "equivalent_wavevectors": 2, "frequency_cm-1": 33, "speed_km_per_s": 4.2, "lifetime_ps": 52, "percent_of_heat": 3.1}, {"branch": 3, "at": "q = (0, 0, 1/7)", "equivalent_wavevectors": 2, "frequency_cm-1": 69, "speed_km_per_s": 8.5, "lifetime_ps": 11, "percent_of_heat": 3.0}, {"branch": 1, "at": "q = (0, 0, 1/7)", "equivalent_wavevectors": 2, "frequency_cm-1": 34, "speed_km_per_s": 4.2, "lifetime_ps": 45, "percent_of_heat": 2.9}, {"branch": 1, "at": "q = (1/7, 0, 1/7)", "equivalent_wavevectors": 4, "frequency_cm-1": 40, "speed_km_per_s": 3.9, "lifetime_ps": 30, "percent_of_heat": 2.7}, {"branch": 3, "at": "q = (0, 1/7, 1/7)", "equivalent_wavevectors": 4, "frequency_cm-1": 88, "speed_km_per_s": 7.7, "lifetime_ps": 6.7, "percent_of_heat": 2.4}, {"branch": 3, "at": "q = (1/7, 1/7, 0)", "equivalent_wavevectors": 4, "frequency_cm-1": 76, "speed_km_per_s": 8.1, "lifetime_ps": 5.9, "percent_of_heat": 2.3}, {"branch": 3, "at": "q = (1/7, 1/7, 1/7)", "equivalent_wavevectors": 8, "frequency_cm-1": 101, "speed_km_per_s": 7.4, "lifetime_ps": 3.6, "percent_of_heat": 2.1}, {"branch": 1, "at": "q = (1/7, 0, 0)", "equivalent_wavevectors": 2, "frequency_cm-1": 21, "speed_km_per_s": 2.9, "lifetime_ps": 70, "percent_of_heat": 2.0}], "heat_capacity_weighted_anharmonic_linewidth_percent_of_frequency": 4.8, "cubic_forces_at_classical_thermal_displacements_percent_of_harmonic": 19, "four_phonon_percent_of_heat_carrying_phonons_scattering": 10, "tunnelling_percent_of_conductivity": 14}, "ground_state": {"method": "r²SCAN+U", "program": "dft", "energy_above_hull_meV_per_atom": 70, "magnetic_order": "antiferromagnetic"}, "notes_on_the_results": {"notes": ["The conductivity would be 10% higher without four-phonon scattering, and unchanged in the relaxation-time approximation.", "Our own correction for the longest sound waves, which phono3py's mesh samples poorly, gives 11% of the conductivity.", "The grains' walls are taken to scatter every phonon. The conductivity in grains includes 0.85 W/(m K) of tunnelling, which was calculated again with the walls' scattering added to the modes' widths. The values by axis within one grain include tunnelling.", "Tunnelling isn't calculated again for the mean values without four-phonon scattering and with one isotope of each element, but is held at 0.85 W/(m K).", "By the fitted force constants, the lowest optical mode at Γ is 138 cm⁻¹, moving the atoms mostly along a, with 54% of its kinetic energy on O (32% on O3 and 22% on O1) and 41% on Ga; and the lowest mode of the waves that double the cell, at the zone-boundary point q = (1, 0, 0), is 64 cm⁻¹, moving the atoms mostly along a, with 51% of its kinetic energy on Ga, 25% on Sb and 15% on Cr. A mode can be low because its atoms are heavy, so these shares needn't show which atom is held most loosely.", "At 600 K its phonons are strongly damped. Heat then also shifts their frequencies, which is left out, and can change the value by a third or more.", "A separate calculation of its harmonic spectrum, by frozen waves, found no imaginary mode at its own wavevectors.", "The remaining notes are on the crystal's structure and ground state.", "In our tests on oxides of tetravalent or pentavalent Cr, so narrow a gap in r²SCAN with a U was typically a quarter of HSE06's. So it may be several times too narrow, though the only one that we could set against measurement was too wide."]}, "run_times": {"this_property": ["Drawing of randomly displaced supercells: 2 s on 4 vCPUs (AMD EPYC).", "r²SCAN+U single point, 62 runs (spin-polarised): from 56 s (72 atoms, 24 k-points) to 12 min (120 atoms, 48 k-points) on 16 vCPUs (AMD EPYC), summing to 3.4 h.", "PBEsol+U single point, 4 runs (24 atoms, spin-polarised): from 9 s (18 k-points, light settings) to 22 s (36 k-points) on 4 vCPUs (AMD EPYC), summing to 56 s.", "PBEsol+U single point (24 atoms, 144 k-points, spin-polarised): 13 s on 16 vCPUs (AMD EPYC).", "PBEsol+U search for the lowest filling of the orbitals, 2 runs (24 atoms, 16 k-points, spin-polarised, light settings): 14 to 26 s each on 4 vCPUs (AMD EPYC).", "PBEsol+U relaxation (24 atoms, 100 k-points, spin-polarised, 6 steps): 15 s on 16 vCPUs (AMD EPYC).", "PBEsol+U single point with band energies, 3 runs (24 atoms, 144 k-points, spin-polarised): from 9 s (bands at 7 k-points) to 25 s (bands at 103 k-points) on 16 vCPUs (AMD EPYC), summing to 46 s.", "PBEsol+U DFPT permittivity and Born charges with their ground state (24 atoms, 144 k-points, further k-points of its own for the field's response, spin-polarised): 88 s on 16 vCPUs (AMD EPYC).", "phono3py and FourPhonon, phonon Boltzmann transport with three-phonon scattering and randomly sampled four-phonon processes, after a fit of force constants to given forces (12 atoms, 686 three-phonon q-points): 4.0 min on 16 vCPUs (AMD EPYC).", "Together these used 57 vCPU-hours."]}}